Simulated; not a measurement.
{"property": "adsorption energy", "adsorbate": "MoO2Cl2", "adsorbate_name": "dichlorodioxomolybdenum", "adsorbate_formula": "Cl2MoO2", "surface": "bare θ-TaN(0001), ending in Ta", "series": ["Adsorption of compounds of Mo on bare θ-TaN(0001), ending in Ta, changing the ligands", "Adsorption of MoO2Cl2 on the bare close-packed faces of TiN, TaN and WC, changing the compound"], "definition": "The energy of the slab with one adsorbate, less those of the relaxed clean slab and the free adsorbate, so that a negative one means binding. It has no zero-point, thermal or spin–orbit term.", "method": "Plane-wave PAW DFT, with a dipole correction and Gaussian smearing of 0.2 eV, extrapolated to none. r²SCAN+rVV10 relaxed the slabs at a cutoff of 570 eV with a shifted 2×2 mesh, and their energies are single points with a shifted 3×3 mesh. rev-vdW-DF2 and vdW-DF2 each relaxed the lowest structure and its references again, with no search of its own (so a looser form may be lower in it) and with the slab scaled to its own lattice, at 510 eV (570 for vdW-DF2). The free adsorbate is in a box, at Γ with 0.01 eV of smearing. The DFT code's cutoffs are the middle of a smooth edge, and its single points have its search for lower electronic states. The slab's runs have no spin, and that with the adsorbate was tested for a magnetic state.", "slab": "The slab was cut from the bulk crystal, with 7 atomic layers, and Ta outermost on both sides. The lowest 3 are held at the bulk's places. Its cell has 48 Ta and 36 N, and one adsorbate on one side, which is 1.12 per nm².", "search": "The learned potential PET-MAD with D3 and another learned potential proposed poses from 208 starts and 48 further moves. DFT took a few steps in 11 trials, and went on to relax 5. The search was for the whole molecule, and didn't look for its reactions, whose products may lie much lower. Starts were put in contact, so a barrier may lie between the gas and a structure here.", "known_errors": "Against 5 measured energies of small molecules on RuO₂, IrO₂ and TiN, r²SCAN+rVV10 failed our check. It missed them by 0.47 eV on average (41% of their mean), mostly binding too strongly. The other methods' errors in the energies were 31% in rev-vdW-DF2, 17% in vdW-DF2 and 36% in RPBE. None of those adsorbates had Cl or Mo. Against the RPA on its own structures, on Cu, Ru, Mo and TiN, r²SCAN+rVV10 bound molecules more strongly by 0.42 eV on average (44%, in 38 cases), and atoms and radicals by 0.45 eV (12%, in 17). rev-vdW-DF2 did so by 21% and 13%. In 70 random cases, two searches that were at least as thorough as this one differed by over 0.05 eV in five (by up to 1.2 eV, or about 50%), and in a sixth only one of them found a minimum with the molecule whole. So a lower structure is missed in a few per cent or more. In 25 cases, 1.3 to 2 times the area moved the energy by 0.02 eV on average (1%), and 0.19 at most. On ten metallic faces two more held layers moved CO's and O's energies by 0.06 eV on average (2%), and by 0.13 at most.", "notes": ["θ-TaN has the structure of WC, and isn't the usual hexagonal phase, ε. Barrier films are mostly cubic or amorphous.", "The energies here count from a higher, metastable form."], "doubts": ["Some of these results are doubtful; see the notes after them."], "adsorption_energy_eV": {"r²SCAN+rVV10": -7.11, "rev-vdW-DF2": null, "vdW-DF2": null}, "why_null": {"rev-vdW-DF2": "It didn't keep this form in that functional. It is split into MoO2 (bonded to the surface's Ta) and 2 × Cl (bonded to the surface's Ta). Within the adsorbate 2 Mo–Cl bonds opened.", "vdW-DF2": "It didn't keep this form in that functional. It is split into MoO2 (bonded to the surface's Ta) and 2 × Cl (bonded to the surface's Ta). Within the adsorbate 2 Mo–Cl bonds opened."}, "lower_product_from_another_start": {"about": "So in r²SCAN+rVV10 the whole adsorbate is at best metastable. The barrier to this wasn't calculated and may be high, and other products may lie lower.", "binding": "It is split into ClMo (bonded to the surface's Ta), 2 × O (bonded to the surface's Ta) and Cl (bonded to the surface's Ta). Within the adsorbate 2 Mo–O and 1 Mo–Cl bonds opened.", "energy_from_the_same_zero_eV": {"r²SCAN+rVV10": -9.58, "rev-vdW-DF2": -8.63, "vdW-DF2": null}, "why_null": {"vdW-DF2": "It didn't keep this form in that functional. It is split into Mo (bonded to the surface's Ta), 2 × O (bonded to the surface's Ta) and 2 × Cl (bonded to the surface's Ta). Within the adsorbate 2 Mo–O and 2 Mo–Cl bonds opened."}}, "in_r²SCAN+rVV10": {"geometry": {"about": "A bond here is a distance within 0.4 Å of the sum of two covalent radii, or 0.3 Å with H.", "binding": "Its Mo is bonded to 1 Ta of the surface; 2 of its O are each bonded to 1 Ta of the surface; 2 of its Cl are each bonded to 3 Ta of the surface.", "bonds_to_the_surface": {"adsorbate Mo (which had bonds to 2 Cl and 2 O) to surface Ta (which had 3 N among its neighbours)": {"ang": [2.57], "bond_index_ICOBI": [0.94]}, "adsorbate O (which had bonds to 1 Mo) to surface Ta (which had 3 N among its neighbours)": {"ang": [2.02, 2.02], "bond_index_ICOBI": [0.71, 0.7]}, "adsorbate Cl (which had bonds to 1 Mo) to surface Ta (which had 3 N among its neighbours)": {"ang": [2.52, 2.52, 2.58, 2.58, 2.65, 2.65], "bond_index_ICOBI": [0.4, 0.4, 0.35, 0.35, 0.31, 0.31]}}, "height_of_its_lowest_Cl_over_the_outermost_Ta_ang": 1.89, "its_most_changed_bonds_free_and_adsorbed_ang": {"Mo–Cl": [[2.249, 2.837], [2.249, 2.834]], "Mo–O": [[1.675, 1.828], [1.675, 1.825]]}, "largest_move_in_the_slab_but_for_H_ang": {"Ta": 0.16}, "shortest_distance_to_its_periodic_images_ang": 5.92}, "parts_of_the_energy_eV": {"straining_the_slab": 0.57, "straining_the_adsorbate": 6.4, "between_its_periodic_images_without_the_slab": -0.01, "joining_the_two_in_those_shapes": -14.07}, "rVV10's_term_within_the_whole_eV": -0.74, "bader_charges_e": {"net_on_the_adsorbate's_atoms": -2.45, "at_its_closest_bonds_before_and_after": {"adsorbate Mo (which had bonds to 2 Cl and 2 O)": [2.46, 1.06], "adsorbate O (which had bonds to 1 Mo)": [-0.75, -1.05], "adsorbate Cl (which had bonds to 1 Mo)": [-0.48, -0.71], "surface Ta (which had 3 N among its neighbours)": [0.79, 1.27]}}, "dipole_of_the_free_adsorbate_debye": 1.22, "work_function_clean_and_covered_eV": [5.23, 4.42], "d_band_centre_of_the_clean_site_from_the_fermi_level_eV": {"Ta": 1.42}, "vibrations": {"about": "Harmonic and unscaled. The slab is fixed but for atoms bonded to the adsorbate (unless 6.5 or more times as heavy as their partner), so some modes are partly the slab's. The zero-point change is with all of it fixed. The adsorbed list has only modes with over 12% of their kinetic energy on the adsorbate. Modes against the surface are rough, and those under 100 cm⁻¹ aren't listed.", "free_per_cm": [1036, 1007, 458, 440, 344, 240, 207, 177, 117], "adsorbed_per_cm": [708, 706, 463, 403, 277, 263, 260, 248, 220, 206, 205, 192, 184, 183, 180, 170, 161, 155, 154, 147, 144, 132, 128, 117, 105, 103], "change_of_zero_point_energy_on_adsorption_eV": 0.02}, "other_relaxed_structures": [{"binding": "Its Mo is bonded to 2 Ta of the surface; 2 of its O are each bonded to 3 Ta of the surface; 1 of its Cl is bonded to 3 Ta of the surface.", "closest_bonds": ["adsorbate Mo (which had bonds to 2 Cl and 2 O) to surface Ta (which had 3 N among its neighbours), 2.54 Å", "adsorbate Mo (which had bonds to 2 Cl and 2 O) to surface Ta (which had 3 N among its neighbours), 2.69 Å"], "energy_from_the_same_zero_eV": -6.95}], "structure": {"about": "In Å, from the slab's nearest atom, with z along the outward normal.", "cell_ang": [[10.15, 0.0, 0.0], [-5.075, 8.79, 0.0], [0.0, 0.0, 30.0]], "adsorbate": ["Mo 0.75 1.75 1.98", "O 2.57 1.62 2.02", "O -0.04 0.10 2.01", "Cl 0.99 4.57 1.77", "Cl -1.80 2.95 1.77"], "nearest_atoms_of_the_slab": ["Ta 0.00 0.00 0.00", "Ta 2.64 1.53 0.00", "Ta 2.62 4.50 -0.14", "Ta -2.57 1.50 -0.14", "Ta 0.03 3.00 -0.14", "Ta 0.00 6.00 -0.13", "Ta -2.56 4.53 -0.13", "N -1.69 3.00 -1.58", "N 0.89 4.49 -1.58", "N 0.87 1.54 -1.52", "Ta -2.52 -1.38 -0.16", "Ta 5.10 3.01 -0.16", "Ta 0.01 -2.89 -0.15", "Ta 5.13 0.07 -0.15", "Ta 2.59 -1.43 -0.17"]}}, "orbital_levels_from_the_vacuum_eV": {"about": "An empty level within 1.2 eV of the vacuum is left out.", "r²SCAN+rVV10": {"free_adsorbate": {"highest_filled": -8.68, "lowest_empty": -4.51}}}, "notes_on_the_results": {"doubts": ["It counts as whole, but has 2 Mo–Cl bonds stretched by over 18%, and so has gone part of the way to a reaction."]}, "runs_below": "They are those on the slab with its adsorbate, and any that ran out of memory. The references' had like inputs, and are left out with their warnings. The first steps were stopped after six on purpose, which the DFT code can call a failure.", "run_times": ["relaxations with a learned potential, and not DFT (89 atoms): 23 s on one shared H100.", "search for poses with the learned potential PET-MAD-S 1.6.0 and D3 (89 atoms): 993 s on 16 vCPUs (AMD EPYC).", "r²SCAN+rVV10 first steps from several poses in the DFT code, 4 runs (89 atoms): 366 to 1,220 s each on 8 vCPUs (AMD EPYC).", "r²SCAN+rVV10 relaxation, 2 runs (89 atoms): 150 to 218 s each on 8 vCPUs (AMD EPYC).", "r²SCAN+rVV10 forces at displaced structures, for vibrations, in the DFT code (89 atoms): 6,384 s on 8 vCPUs (AMD EPYC).", "r²SCAN+rVV10 single point (89 atoms): 7,333 s on 16 vCPUs (AMD EPYC).", "r²SCAN+rVV10 single point, 2 runs (89 atoms): 1,115 to 1,205 s each on 8 vCPUs (AMD EPYC).", "run in the DFT code that needed more memory: 762 s on 8 vCPUs (AMD EPYC).", "rev-vdW-DF2 relaxation, 2 runs (89 atoms): 231 to 281 s each on 8 vCPUs (AMD EPYC).", "rev-vdW-DF2 single point, 2 runs (89 atoms): 233 to 240 s each on 8 vCPUs (AMD EPYC).", "vdW-DF2 relaxation, 2 runs (89 atoms): 523 to 691 s each on 8 vCPUs (Intel Xeon).", "vdW-DF2 single point, 2 runs (89 atoms): 258 to 273 s each on 8 vCPUs (AMD EPYC)."]}